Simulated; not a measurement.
{"formula": "C10H9ClN4S", "space_group": "P-1", "property": "orbital make-up of the electronic states", "method": {"name": "r²SCAN+rVV10, with Löwdin's projections of the states", "program": "our DFT code", "known_error": "In our tests on 61 crystals, our DFT code and VASP agreed within 0.05 eV on a centre and 1 point on a share nine times in ten, but another choice of orbitals often changes a share by 10 to 60% of itself, and typically moves a centre by 0.1 eV, or by 0.3 for an early metal's d and 0.7 for a metal's p."}, "notes": ["Our DFT code projects the states on free atoms' orbitals, made orthogonal by Löwdin's method, and our own script averages over energy, so counts and shares are approximate.", "A shell's centre is the mean energy of the middle 80% of its filled states, over all its element's atoms, and its marks are the means around their 10% and 90% points. Its count includes its share of the bonds, so a formally empty shell has one too.", "Energies are from the valence-band top, and states are counted down to −12 eV. A shell may have gaps between its marks, so its centre is a mean and needn't be a level. Weight in a distant band can pull a mark far out, and the centre too.", "The shares of the highest filled and the lowest empty state are means over any states that are degenerate with them. Those within 0.3 eV can differ, since a flatter band nearby can outweigh that state.", "The rest of the states lies in shells that aren't named, such as most elements' outer s, or in no orbital, as between the atoms.", "The remaining notes are on the crystal's structure and ground state.", "In a crystal of molecules, the gap in r²SCAN+rVV10 was typically 35 to 45% narrower than by G₀W₀ in our tests."], "caution": "Some of these results are doubtful; see the notes after them.", "values": {"filled_shells": {"C 2p": {"electrons_per_atom": 2.7, "centre_eV": -5.49, "lower_mark_eV": -9.8, "upper_mark_eV": -1.8}, "H 1s": {"electrons_per_atom": 0.6, "centre_eV": -6.27, "lower_mark_eV": -10.2, "upper_mark_eV": -3.5}, "N 2p": {"electrons_per_atom": 3.1, "centre_eV": -5.37, "lower_mark_eV": -10.0, "upper_mark_eV": -1.4}, "S 3p": {"electrons_per_atom": 4.4, "centre_eV": -1.62, "lower_mark_eV": -5.3, "upper_mark_eV": -0.2}, "Cl 3p": {"electrons_per_atom": 5.0, "centre_eV": -3.69, "lower_mark_eV": -7.0, "upper_mark_eV": -2.0}}, "shares_within_0.3_eV_of_the_valence_band_top_percent": {"S 3p": 56, "N 2p": 29, "C 2p": 12, "H 1s": 1, "Cl 3p": 1, "the rest": 2}, "shares_within_0.3_eV_of_the_conduction_band_bottom_percent": {"C 2p": 69, "N 2p": 22, "S 3p": 4, "Cl 3p": 2, "H 1s": 1, "the rest": 4}, "shares_of_the_highest_filled_state_percent": {"S 3p": 50, "N 2p": 32, "C 2p": 13, "Cl 3p": 2, "H 1s": 1, "the rest": 2}, "shares_of_the_lowest_empty_state_percent": {"C 2p": 67, "N 2p": 23, "S 3p": 4, "Cl 3p": 1, "H 1s": 1, "the rest": 4}}, "structure": {"cell": {"a": 7.018, "b": 7.114, "c": 11.685, "alpha": 91.21, "beta": 94.81, "gamma": 110.29}, "sites": [["C", "2i", 0.0472, 0.2158, 0.3985], ["C", "2i", 0.0795, 0.172, 0.8143], ["C", "2i", 0.1083, 0.6944, 0.6334], ["C", "2i", 0.1859, 0.237, 0.928], ["C", "2i", 0.2, 0.4249, 0.9738], ["C", "2i", 0.2253, 0.0104, 0.3829], ["C", "2i", 0.2723, 0.1187, 0.9936], ["C", "2i", 0.2954, 0.4945, 0.083], ["C", "2i", 0.3722, 0.1882, 0.1015], ["C", "2i", 0.3819, 0.3755, 0.1453], ["H", "2i", 0.0273, 0.278, 0.7672], ["H", "2i", 0.082, 0.6268, 0.7163], ["H", "2i", 0.1045, 0.5805, 0.569], ["H", "2i", 0.1351, 0.5178, 0.9229], ["H", "2i", 0.2606, 0.8098, 0.6434], ["H", "2i", 0.2603, 0.9722, 0.9586], ["H", "2i", 0.3056, 0.6396, 0.1193], ["H", "2i", 0.4066, 0.1409, 0.5365], ["H", "2i", 0.439, 0.0978, 0.1531], ["N", "2i", 0.0456, 0.993, 0.7735], ["N", "2i", 0.0671, 0.0631, 0.3313], ["N", "2i", 0.1781, 0.2589, 0.4896], ["N", "2i", 0.2852, 0.1327, 0.4781], ["S", "2i", 0.3253, 0.841, 0.339], ["Cl", "2i", 0.4907, 0.5362, 0.7201]], "relaxed_in": "r²SCAN+rVV10", "starting_structure": "a measured one from the Crystallography Open Database"}, "ground_state": {"method": "r²SCAN+rVV10", "program": "our DFT code", "energy_above_hull_meV_per_atom": 306, "magnetic_order": "none"}, "notes_on_the_results": {"notes": ["What a shell has below the lowest energy that is counted, as in the 2s bands of N, O and F, is left out, so its count can be short. That limit may run through a band here, so the marks and centres of H 1s may depend on it."]}, "run_times": {"this_property": ["Our DFT code, r²SCAN+rVV10 single point with density of states (50 atoms, 48 k-points, 405-point k-mesh for the density of states): 86 s on 16 vCPUs (AMD EPYC)."]}}